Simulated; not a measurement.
{"formula": "RbPuSnSe3", "space_group": "P2_1/m", "property": "Mössbauer parameters", "of": {"nucleus": "119Sn"}, "method": {"name": "r²SCAN+rVV10", "program": "dft", "known_error": "In our tests its isomer shifts missed 27 measured ones by 0.12 mm/s on average, and its splittings were typically a quarter off, and too large for tin(II)."}, "notes": ["The parameters are for atoms at rest. Velocities are for the γ ray of 23.87 keV. The splitting has the sign of eQVzz, for the excited level's tabulated quadrupole moment Q of −132 mb (Stone, IAEA, INDC(NDS)-0833, 2021).", "The hyperfine field rests on the calculated magnetic order, leaves out its orbital and dipolar parts, and isn't given as a value. At Sb in Pd₂MnSb it was 15% too large (Phys. Rev. C 13, OSTI 7362589).", "The isomer shift is against CaSnO₃ or SnO₂, from the density at the nucleus by a straight line that is fitted to the measured shifts of 27 sites. How well it ranks similar crystals hasn't been tested.", "Spin–orbit coupling is left out, which can move the gradients at and beside Pu and Sn. In our tests it moved some heavy elements' by next to nothing, and Bi's in Bi₂Se₃ by over half.", "The gradients are those of the magnetic state, whose order, uneven filling of the orbitals or slight distortion can give a site a gradient or an asymmetry that the structure's symmetry forbids.", "The remaining notes are on the crystal's structure and ground state.", "A partly filled 5f shell has several states in r²SCAN, and a calculation can end in one that is up to 0.1 eV per atom above the lowest, with another gap and another ranking of the magnetic orders.", "r²SCAN puts the filled 5f levels of plutonium too high and the empty ones too low, so the real gap may be much wider than r²SCAN's.", "The ground state's two gaps alone don't show whether spin–orbit coupling has inverted the bands.", "With spin–orbit coupling a gap in r²SCAN+rVV10 is usually too narrow, unless the bands are inverted, so it needn't be nearer the real one than the gap without.", "r²SCAN+rVV10 can choose the wrong magnetic order, or give one to a crystal that really has none."], "caution": "The crystal's structure or ground state is in some doubt; see the notes after the results.", "structure": {"cell": {"a": 8.769, "b": 4.249, "c": 11.34, "beta": 107.57}, "sites": [["Rb", "2e", 0.2243, 0.25, 0.2639], ["Pu", "2e", 0.6398, 0.25, 0.1535], ["Sn", "2e", 0.1416, 0.25, 0.5591], ["Se", "2e", 0.1135, 0.25, 0.7844], ["Se", "2e", 0.5973, 0.25, 0.8917], ["Se", "2e", 0.6489, 0.25, 0.4165]], "relaxed_in": "r²SCAN+rVV10", "starting_structure": "a calculated one from the Alexandria database"}, "values": {"sites": {"Sn": {"isomer_shift_mm_per_s": 2.84, "quadrupole_splitting_mm_per_s": 0.95, "Vzz_1e21_V_per_m2": -11.4, "asymmetry": 0.15, "Vzz_axis": "at 40° to its shortest bond (to Se)", "contact_hyperfine_field_T": null}}}, "ground_state": {"method": "r²SCAN+rVV10", "program": "dft", "energy_above_hull_meV_per_atom": 38, "magnetic_order": "ferromagnetic", "kind_of_order_is_decided_in_this_method": false}, "notes_on_the_results": {"notes": ["At Sn the calculation gives a contact hyperfine field of +0.3 T, counted as positive along the crystal's net spin moment.", "By Löwdin's projections, Sn's valence shell holds 1.64 s and 2.06 p electrons, of which the p orbital along the axis of Vzz holds 0.77 electrons, and the two across it 0.64 each on average. These counts move charge from anions to cations, so they compare only between sites with like neighbours, and to about 0.03 electron. In our tests an imbalance of under 0.2 electron followed the gradient poorly. In a few test crystals an s electron was worth about +3.6 mm/s of shift, and a p electron −0.4.", "The remaining notes are on the crystal's structure and ground state.", "The ground state's moments on plutonium are the spins alone, without the orbital moments that spin–orbit coupling brings. The real moments on plutonium, and their order, may be quite different, or they may vanish.", "The magnetic order is undecided, since the lowest states are too close to rank with confidence."]}, "run_times": {"this_property": ["r²SCAN+rVV10 single point with electric field gradients (12 atoms, 120 k-points, spin-polarised): 95 s on 16 vCPUs (Intel Xeon).", "r²SCAN+rVV10 single point (12 atoms, 120 k-points, spin-polarised): 2.9 min on 16 vCPUs (Intel Xeon).", "Together these used 71 vCPU-minutes."]}}